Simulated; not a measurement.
{"formula": "Fe4Co3", "space_group": "R3m", "property": "plasma frequency and Fermi velocity", "method": {"name": "r²SCAN", "program": "The DFT code and BoltzTraP2 26.3.1", "known_error": "In our tests on 28 metals, its plasma frequencies missed the measured ones by 13% in the median and were mostly too high, most of all in the magnets Fe and FeSn, at 1.7 and 2.6 times the measured."}, "notes": ["BoltzTraP2 interpolated the bands from 5538 irreducible k-points. The sums over the Fermi surface are at 300 K, without spin–orbit coupling. The plasma frequency is Drude's, unscreened. All electrons are taken to have one mean free path λ, which isn't calculated. Correlations that make electrons heavier are left out.", "These are the figures of the magnetic order that is given, and can change much with that order.", "The remaining notes are on the crystal's structure and ground state.", "r²SCAN puts the magnetic metals Cr, Fe and Co too low in energy beside many of their compounds, so one that has been made can seem unstable, most of all where that element is among its competing phases.", "r²SCAN can give a metal moments that are too large, or that the real one lacks, and can choose the wrong order."], "caution": "The crystal's structure or ground state is in some doubt; see the notes after the results.", "values": {"plasma_frequency_eV": 6.52, "rms_fermi_velocity_1e5_m_per_s": 6.37, "resistivity_times_mean_free_path_1e-16_ohm_m2": 9.59, "lowest_plasma_frequency_eV": 6.32, "highest_plasma_frequency_eV": 6.62, "resistivity_times_mean_free_path_along_best_axis_1e-16_ohm_m2": 9.01, "resistivity_times_mean_free_path_along_worst_axis_1e-16_ohm_m2": 11.0, "spin_polarisation_of_current_percent": 77}, "structure": {"cell": {"a": 4.007, "c": 17.184}, "sites": [["Fe", "3a", 0, 0, 0], ["Fe", "3a", 0, 0, 0.1435], ["Fe", "3a", 0, 0, 0.2867], ["Fe", "3a", 0, 0, 0.5714], ["Co", "3a", 0, 0, 0.4287], ["Co", "3a", 0, 0, 0.7142], ["Co", "3a", 0, 0, 0.8567]], "relaxed_in": "r²SCAN", "starting_structure": "a calculated one from the Alexandria database"}, "ground_state": {"method": "r²SCAN", "program": "dft", "energy_above_hull_meV_per_atom": 66, "magnetic_order": "ferromagnetic"}, "notes_on_the_results": {"notes": ["The plasma frequency is 6.62 eV in the ab plane and 6.32 along c, with a root mean square of 6.52.", "The resistivity times λ is 9.01 × 10⁻¹⁶ Ω m² in the ab plane and 11.0 along c, with a harmonic mean of 9.59.", "The mean plasma frequency is 6.12 eV for the majority spin and 2.23 eV for the minority spin, which add in squares. In these sums the two spins have 0.13 and 0.32 states per eV and atom, with root-mean-square velocities of 11.0 and 2.60 × 10⁵ m/s. With one relaxation time, the current's spin polarisation is 77%, in favour of the majority spin.", "The remaining notes are on the crystal's structure and ground state.", "Another structure of this formula, one from Alexandria in space group I4/mmm, lies 59 meV per atom below the crystal."]}, "run_times": {"this_property": ["r²SCAN single point with band energies, 23 runs (7 atoms, 1,323 k-points, spin-polarised): from 23 s (bands at 503 k-points) to 66 s (bands at 504 k-points) on 16 vCPUs, summing to 17 min.", "BoltzTraP2, band interpolation and Boltzmann transport, 4 runs (7 atoms, 9 bands): from 14 s (133 irreducible k-points) to 28 s (1,887 irreducible k-points) on 4 vCPUs (AMD EPYC), summing to 73 s.", "BoltzTraP2, band interpolation and Boltzmann transport (7 atoms, 9 bands, 5,538 irreducible k-points): 2.0 min on 32 vCPUs (AMD EPYC).", "Together these used 5.7 vCPU-hours."]}}